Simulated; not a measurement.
{"material": "amorphous Zn₁₈Ge₅Te₇₇ oxide", "nominal_atomic_percent": {"Ge": 1.77, "O": 64.54, "Te": 27.3, "Zn": 6.38}, "how_its_cells_were_made": "The learned potential PET-MAD-S 1.6 cooled 6 melts of about 100 atoms (starting temperature 2900 to 3000 K) at 63 to 67 K/ps, with its pressure corrected to DFT's, to 45% of their starting temperature, and then to 300 K in a few ps. VASP, in r²SCAN+rVV10 without spin, then relaxed each glass's atoms and volume at 0 K. Springs kept the hot anions from pairing. So fast a quench leaves more disorder than a real glass has, and the composition may really crystallise or unmix.", "cell": "Number 6 of 6. One cell's values scatter about the glass's.", "atoms_in_the_cell": {"Ge": 2, "O": 64, "Te": 27, "Zn": 6}, "structure": {"method": "A learned potential's quench, last relaxed in r²SCAN+rVV10 by our DFT code.", "cubic_cell_side_angstrom": 11.472, "positions_angstrom": {"Ge": [[2.29, 7.53, 4.93], [11.3, 5.84, 10.57]], "O": [[6.02, 4.65, 7.71], [5.49, 9.8, 4.48], [2.98, 10.38, 8.21], [2.0, 5.77, 4.34], [7.52, 7.88, 5.2], [0.3, 10.28, 3.24], [2.48, 2.84, 4.36], [9.17, 2.82, 3.66], [4.36, 2.25, 0.93], [6.05, 5.3, 4.75], [1.93, 9.8, 1.04], [7.89, 9.9, 1.11], [7.63, 5.82, 0.9], [7.31, 0.74, 3.94], [9.58, 1.91, 9.93], [3.73, 4.39, 6.31], [5.21, 6.25, 10.88], [4.65, 1.77, 3.3], [5.21, 5.32, 2.09], [8.71, 9.92, 9.26], [2.6, 8.99, 6.01], [5.29, 9.09, 1.05], [7.84, 5.46, 9.63], [6.91, 3.25, 1.76], [2.51, 7.67, 9.11], [3.95, 0.04, 5.86], [8.22, 5.75, 6.64], [10.45, 0.61, 7.75], [2.2, 2.08, 11.16], [0.18, 9.17, 9.51], [4.04, 6.93, 5.08], [7.22, 8.13, 10.65], [0.61, 3.07, 6.25], [9.47, 7.35, 3.07], [2.57, 8.43, 3.37], [9.54, 3.25, 7.47], [10.44, 10.9, 0.18], [9.98, 0.43, 4.62], [2.84, 4.84, 9.17], [6.13, 1.49, 10.96], [1.85, 6.32, 6.83], [9.67, 9.31, 4.74], [7.68, 0.09, 6.5], [4.76, 8.92, 9.82], [10.75, 5.05, 4.57], [10.5, 7.05, 0.0], [0.42, 7.9, 4.87], [10.43, 4.31, 10.29], [11.09, 2.2, 0.74], [7.17, 8.01, 7.93], [2.99, 6.67, 1.09], [9.98, 8.21, 7.48], [1.1, 5.11, 0.07], [1.13, 0.64, 4.86], [5.91, 2.43, 5.66], [8.39, 1.16, 0.93], [5.59, 11.35, 8.28], [0.04, 6.34, 8.9], [2.59, 3.95, 2.09], [6.33, 7.39, 2.87], [0.63, 0.41, 9.88], [10.16, 4.53, 1.79], [3.81, 11.31, 10.93], [6.9, 2.36, 8.19]], "Te": [[8.61, 8.03, 9.19], [9.54, 3.07, 0.0], [8.45, 1.51, 5.21], [11.21, 10.51, 5.08], [3.93, 5.09, 4.5], [4.1, 1.63, 10.55], [2.96, 9.48, 9.92], [9.24, 11.05, 1.61], [5.22, 3.0, 7.28], [7.35, 0.45, 8.35], [4.17, 9.88, 6.71], [6.59, 5.01, 10.95], [0.33, 8.06, 8.03], [3.34, 6.18, 8.06], [10.82, 3.64, 3.33], [6.87, 5.4, 2.92], [6.23, 9.67, 11.04], [9.96, 7.39, 4.89], [0.86, 0.7, 0.2], [6.97, 9.0, 3.72], [6.65, 6.67, 6.54], [1.1, 8.72, 2.22], [2.02, 1.86, 5.93], [6.37, 1.53, 1.46], [10.83, 2.32, 8.42], [2.95, 4.97, 0.36], [2.99, 2.11, 2.52]], "Zn": [[9.49, 6.39, 1.43], [4.88, 7.23, 1.23], [8.08, 4.32, 8.04], [10.48, 10.76, 9.41], [5.47, 0.62, 4.73], [0.89, 4.93, 5.77]]}}, "density": {"method": "The volume that VASP's r²SCAN+rVV10 gave after the learned potential's quench.", "known_error": "It was 4% from the measured density (root mean square) in 45 oxide glasses and dense films.", "g_per_cm3": 5.51}, "thermal_conductivity": {"method": "Calculated by the harmonic theory of Allen and Feldman, in r²SCAN+rVV10 without spin, by our plane-wave PAW DFT code. That relaxed the cell's atoms again at its volume, to 0.003 eV/Å, and found its force constants by perturbation theory, at 500 eV and Γ. They were interpolated to 4×4×4 wavevectors, with the long-ranged forces of the Born charges. A mode's diffusivity sums its couplings to the others by the heat flux, and we gave that sum's delta function a Gaussian's standard deviation of 0.88 meV, which is four spacings of the lower half of the modes. The modes have Bose–Einstein statistics, and the structure is frozen at every temperature. Anharmonicity, the long free paths of sound waves, any electrons' heat and a film's interfaces are left out.", "known_error": "It usually reads low, and it failed its check on films. For about 55 bulk oxide glasses at room temperature, it gave a median 0.8 of the measured value, and 0.65 to 1.1 for eight in ten. About a quarter of those were measured as diffusivities, which we multiplied by our own heat capacities. For 19 oxide and nitride films the median was 0.8 too, but that range was 0.5 to 1.6, and it predicted the changes between one laboratory's films no better than assuming none. In–Zn and In–Ga–Zn oxides read 0.45 to 0.75, and no oxide of Hf or Zr could be checked. Other temperatures are nearly unchecked, and the cold values can be much lower still, as Si₃N₄'s was at 100 K.", "at_300_k_w_per_m_k": 0.517, "along_x_y_and_z_at_300_k_w_per_m_k": [0.557, 0.5, 0.495], "by_temperature_w_per_m_k": {"100 K": 0.312, "150 K": 0.394, "200 K": 0.45, "250 K": 0.489, "300 K": 0.517, "400 K": 0.553, "500 K": 0.573, "600 K": 0.586}}, "dielectric_response": {"method": "Perturbation theory in r²SCAN+rVV10 by our DFT code, on a shifted 2×2×2 mesh, with the ions' part from the harmonic modes at Γ. One soft mode can dominate that part in a cell.", "known_error": "These weren't themselves checked against measurements. In 356 oxide cells both constants were a median 2% above those of a method in VASP, whose static constant erred by about 25% against measured oxides. That one was 1.6 to 1.8 times too high for five of nine films with much La or Zr, and only 0.4 to 0.6 of the four highest measured constants, those of Nb₂O₅, SrTa₂O₆, LaLuO₃ and a bismuth borate.", "electronic_dielectric_constant": 4.44, "static_dielectric_constant": 21.2, "mean_born_charges_e": {"Ge": 4.12, "O": -2.13, "Te": 4.21, "Zn": 2.36}}, "run_times": ["r²SCAN+rVV10 relaxation, perturbation theory with a field and Allen–Feldman sums in our DFT code (99 atoms): 681 s on 16 vCPUs (AMD EPYC)."]}